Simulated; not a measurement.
{"formula": "Be4Te3Se", "space_group": "P-4m2", "property": "band gap under pressure", "method": {"name": "r²SCAN, from cells of slightly less and more volume with the shape and atoms relaxed, at 0 K", "program": "dft", "known_error": "In our tests of r²SCAN on nine mostly stiff crystals without moments, the gap's dE/d ln V was on average 1.0 eV from the measured one and its dE/dP 7 meV per GPa, though a soft crystal's error per GPa can be many times that."}, "notes": ["The slopes leave out spin–orbit coupling, which can change them.", "The remaining notes are on the crystal's structure and ground state.", "The gap in r²SCAN is typically 20 to 30% too narrow, by our tests.", "With spin–orbit coupling a gap in r²SCAN is usually too narrow, so it needn't be nearer the real one than the gap without."], "structure": {"cell": {"a": 3.92, "c": 11.049}, "sites": [["Be", "2g", 0, 0.5, 0.13], ["Be", "2g", 0, 0.5, 0.6103], ["Te", "1a", 0, 0, 0], ["Te", "2f", 0.5, 0.5, 0.2595], ["Se", "1d", 0, 0, 0.5]], "relaxed_in": "r²SCAN", "starting_structure": "a calculated one, made by putting other elements into a structure from the Materials Project or the Crystallography Open Database and relaxing it with the learned potential PET-OMat"}, "values": {"gap_slope_with_pressure_meV_per_GPa": -37.6, "gap_slope_with_log_volume_eV": 2.38, "least_direct_gap_slope_with_log_volume_eV": 2.38, "hydrostatic_bulk_modulus_GPa": 63.4}, "ground_state": {"method": "r²SCAN", "program": "dft", "energy_above_hull_meV_per_atom": 28, "band_gap_eV": 2.31, "band_gap_with_spin_orbit_eV": 2.03, "magnetic_order": "none"}, "notes_on_the_results": {"notes": ["With 2% less and more volume (steps of 0.02 in ln V), and the shape and atoms relaxed, the pressure changes by +1.32 and −1.22 GPa, which is a bulk modulus of 63.4 GPa. Each 1% of volume changes a by 0.33% and c by 0.33%.", "The r²SCAN gap changes by −49 meV when squeezed and by +46 meV when stretched, so dE/d ln V is 2.38 eV and dE/dP is −37.6 meV per GPa.", "The gap stays direct, so the least direct gap has nearly the same slope."]}, "run_times": {"this_property": ["r²SCAN relaxation in a fixed cell, 5 runs (8 atoms, 256 k-points): from 14 s (2 steps) to 20 s (4 steps) on 4 vCPUs (AMD EPYC), summing to 81 s.", "r²SCAN single point with band energies, 3 runs (8 atoms, bands at 24 k-points): from 7 s (50 k-points) to 11 s (64 k-points) on 4 vCPUs (AMD EPYC), summing to 26 s.", "Together these used 7.1 vCPU-minutes."]}}